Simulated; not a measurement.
{"series": "H at one Ga vacancy (at Ga76, a vacancy of Ga) in a stack of Al₂O₃ on As-terminated In₀.₅Ga₀.₅As(001), by the number of passivating atoms", "what_changes": "the number of passivating atoms", "about": "These values are gathered from the members' own records, and the series may have further members that aren't given here. A pair of members is compared in the methods that have both. The methods disagree on it if two put it in opposite orders, each by more than any stated margin, and it's otherwise too close to tell if one is within that margin. Signs are counted likewise. A percentage is null where the mean size is within the margin. Agreement between methods doesn't show that they're right.", "quantities": [{"quantity": "the binding energy against the free atoms or radicals, in eV, with the Fermi level at mid-gap in In₀.₅Ga₀.₅As", "methods_and_checks": ["Plane-wave PAW DFT, with waves that fade out about a cutoff of 510 eV and end at 561, the one k-point (¼, ¼, ¼) and 0.01 eV of Gaussian smearing. The meta-GGA r²SCAN and the screened hybrid HSE06 each relaxed all the atoms, at a fixed lattice. The learned potential PET-MAD proposed the forms. Each defect is in its lowest held charge, and a group such as OH is whole unless a note says otherwise. A layer's band edges are calculated apart, in the same functional on a k-mesh, and lined up by the potential at its inner atoms. They are the bulk material's, and lack a thin layer's confinement, though a monolayer's are those of the lone sheet. A crystal's have r²SCAN's shift from spin–orbit coupling, which nothing else has, and a glass's lie in the tails of its bands. Against 10 measured activation energies of H₂'s reaction with dangling bonds and of the H's loss, with zero-point terms, HSE06 was 0.35 eV off on average (16% of their size). That missed our marks, but beat predicting no change between like cases. The others' mean misses were: HISS 0.36 eV (17%), r²SCAN 0.39 eV (18%). At the Si and Ge of a channel, its barriers counted from H₂ in the gas were on average 0.33 eV too low (21%), and its energies to free an H atom 0.48 eV too high (18%). Some of the measured barriers count from H₂ dissolved in the oxide, which could move that first error by 0.1 eV (6%) either way. Those are all in Si, SiGe, SiC or SiO₂, and no other material's, passivant's or step's energy was checked. r²SCAN's anharmonic X–H stretches were on average 2.6% from 12 measured ones, some of them on free surfaces. That failed our check, as it did no better between like cases than predicting no change. Against 10 measured levels of dangling bonds at Si and SiC under SiO₂, HSE06 was 0.58 eV off on average (28% of the gap). That failed our check, as it did no better between like cases than predicting no change. On Si its +1/0 levels were on average 0.31 eV too low (28%), and its 0/−1 levels 0.13 eV too high (12%). On SiC those of a C adatom over a second-layer C, which may not be the measured centre, were 2.01 eV too high (62%). Against 46 measured levels of main-group defects in bulk crystals, placed in the middle of such stacks' channels, HSE06 gave a value for 43, and was 0.13 eV off on average (7% of the gap). That missed our marks, but beat predicting no change between like cases. Against 24 measured levels of transition metals placed likewise, HSE06 was 0.18 eV off on average (13% of the gap). That passed our check. Against 9 measured levels in insulators, which are less surely assigned, HSE06 gave a value for 7, and was 0.54 eV off on average (8% of the insulator's calculated gap), mostly too low. That missed our marks, but beat predicting no change between like cases. Against 36 measured valence offsets at insulators, HSE06 was 0.73 eV off on average (36% of their size), mostly too low. That missed our marks, but beat predicting no change between like cases. HSE06's isotropic hyperfine couplings were a median of 22% from 9 measured ones. That missed our marks, but beat predicting no change between like cases. For Al₂O₃ on As-terminated In₀.₅Ga₀.₅As(001), the HSE06 barrier for holes from In₀.₅Ga₀.₅As into amorphous Al₂O₃, as a mean over its interfaces, is 1.17 eV (44%) over one laboratory's measurement. For Al₂O₃ on As-terminated In₀.₅Ga₀.₅As(001), the HSE06 barrier for electrons from the valence edge of In₀.₅Ga₀.₅As into amorphous Al₂O₃, as a mean over its interfaces, is 1.76 eV (52%) under the median of 2 laboratories' measurements. On Al₂O₃ on As-terminated In₀.₅Ga₀.₅As(001): Its faces' As was allowed to bond to the film's metal but not to O, which sets a large dipole. Seven As atoms there are threefold. In HSE06 the film's bands, and probably its defects' levels with them, lie 1.7 eV lower against the channel than on a cation-terminated (001) face, and the barrier for electrons is 1.1 eV in place of 2.8. Measured barriers are nearer the latter."], "members": [{"member": "H", "note": "At mid-gap HSE06 has the charge +1 when bare, and 0 with the passivant. Bare: In HSE06's charge +3, +2, +1 and 0 a neighbouring As has moved into the vacant site and left its own, which makes another defect. So a level between such a charge and another joins two different defects. With the passivant: In HSE06 these atoms have left their sites in the clean stack, by up to 1.8 Å: in charge +2, +1 and 0, As84. The energies and levels of such a charge include that rearrangement.", "HSE06": 2.05, "HISS": 2.17, "r²SCAN": 2.29}, {"member": "2 H", "note": "At mid-gap HSE06 has the charge +1 when bare, and −1 with the passivant. Bare: In HSE06's charge +3, +2, +1 and 0 a neighbouring As has moved into the vacant site and left its own, which makes another defect. So a level between such a charge and another joins two different defects.", "HSE06": 5.02, "HISS": 5.29, "r²SCAN": 5.26}, {"member": "3 H", "note": "At mid-gap HSE06 has the charge +1 when bare, and 0 with the passivant. Bare: In HSE06's charge +3, +2, +1 and 0 a neighbouring As has moved into the vacant site and left its own, which makes another defect. So a level between such a charge and another joins two different defects.", "HSE06": 7.79, "HISS": 8.17, "r²SCAN": 8.0}], "agreement": {"margin": 0.05, "all methods": {"on_each_member's_sign": {"agree": 3, "disagree": 0}, "on_each_pair's_order": {"agree": 3, "disagree": 0}}, "HISS against HSE06": {"on_each_member's_sign": {"agree": 3, "disagree": 0}, "on_each_pair's_order": {"agree": 3, "disagree": 0}, "mean_difference": 0.257, "mean_absolute_difference_as_percent_of_the_mean_size": 5.2, "mean_absolute_difference_in_changes_between_members_as_percent_of_their_mean_size": 4.5}, "r²SCAN against HSE06": {"on_each_member's_sign": {"agree": 3, "disagree": 0}, "on_each_pair's_order": {"agree": 3, "disagree": 0}, "mean_difference": 0.23, "mean_absolute_difference_as_percent_of_the_mean_size": 4.6, "mean_absolute_difference_in_changes_between_members_as_percent_of_their_mean_size": 0.5}}}, {"quantity": "the energy that passivation takes up, in eV, with atoms exchanged with their elements and the Fermi level at mid-gap in In₀.₅Ga₀.₅As", "methods_and_checks": ["Plane-wave PAW DFT, with waves that fade out about a cutoff of 510 eV and end at 561, the one k-point (¼, ¼, ¼) and 0.01 eV of Gaussian smearing. The meta-GGA r²SCAN and the screened hybrid HSE06 each relaxed all the atoms, at a fixed lattice. The learned potential PET-MAD proposed the forms. Each defect is in its lowest held charge, and a group such as OH is whole unless a note says otherwise. A layer's band edges are calculated apart, in the same functional on a k-mesh, and lined up by the potential at its inner atoms. They are the bulk material's, and lack a thin layer's confinement, though a monolayer's are those of the lone sheet. A crystal's have r²SCAN's shift from spin–orbit coupling, which nothing else has, and a glass's lie in the tails of its bands. Against 10 measured activation energies of H₂'s reaction with dangling bonds and of the H's loss, with zero-point terms, HSE06 was 0.35 eV off on average (16% of their size). That missed our marks, but beat predicting no change between like cases. The others' mean misses were: HISS 0.36 eV (17%), r²SCAN 0.39 eV (18%). At the Si and Ge of a channel, its barriers counted from H₂ in the gas were on average 0.33 eV too low (21%), and its energies to free an H atom 0.48 eV too high (18%). Some of the measured barriers count from H₂ dissolved in the oxide, which could move that first error by 0.1 eV (6%) either way. Those are all in Si, SiGe, SiC or SiO₂, and no other material's, passivant's or step's energy was checked. r²SCAN's anharmonic X–H stretches were on average 2.6% from 12 measured ones, some of them on free surfaces. That failed our check, as it did no better between like cases than predicting no change. Against 10 measured levels of dangling bonds at Si and SiC under SiO₂, HSE06 was 0.58 eV off on average (28% of the gap). That failed our check, as it did no better between like cases than predicting no change. On Si its +1/0 levels were on average 0.31 eV too low (28%), and its 0/−1 levels 0.13 eV too high (12%). On SiC those of a C adatom over a second-layer C, which may not be the measured centre, were 2.01 eV too high (62%). Against 46 measured levels of main-group defects in bulk crystals, placed in the middle of such stacks' channels, HSE06 gave a value for 43, and was 0.13 eV off on average (7% of the gap). That missed our marks, but beat predicting no change between like cases. Against 24 measured levels of transition metals placed likewise, HSE06 was 0.18 eV off on average (13% of the gap). That passed our check. Against 9 measured levels in insulators, which are less surely assigned, HSE06 gave a value for 7, and was 0.54 eV off on average (8% of the insulator's calculated gap), mostly too low. That missed our marks, but beat predicting no change between like cases. Against 36 measured valence offsets at insulators, HSE06 was 0.73 eV off on average (36% of their size), mostly too low. That missed our marks, but beat predicting no change between like cases. HSE06's isotropic hyperfine couplings were a median of 22% from 9 measured ones. That missed our marks, but beat predicting no change between like cases. For Al₂O₃ on As-terminated In₀.₅Ga₀.₅As(001), the HSE06 barrier for holes from In₀.₅Ga₀.₅As into amorphous Al₂O₃, as a mean over its interfaces, is 1.17 eV (44%) over one laboratory's measurement. For Al₂O₃ on As-terminated In₀.₅Ga₀.₅As(001), the HSE06 barrier for electrons from the valence edge of In₀.₅Ga₀.₅As into amorphous Al₂O₃, as a mean over its interfaces, is 1.76 eV (52%) under the median of 2 laboratories' measurements. On Al₂O₃ on As-terminated In₀.₅Ga₀.₅As(001): Its faces' As was allowed to bond to the film's metal but not to O, which sets a large dipole. Seven As atoms there are threefold. In HSE06 the film's bands, and probably its defects' levels with them, lie 1.7 eV lower against the channel than on a cation-terminated (001) face, and the barrier for electrons is 1.1 eV in place of 2.8. Measured barriers are nearer the latter."], "members": [{"member": "H", "note": "At mid-gap HSE06 has the charge +1 when bare, and 0 with the passivant. Bare: In HSE06's charge +3, +2, +1 and 0 a neighbouring As has moved into the vacant site and left its own, which makes another defect. So a level between such a charge and another joins two different defects. With the passivant: In HSE06 these atoms have left their sites in the clean stack, by up to 1.8 Å: in charge +2, +1 and 0, As84. The energies and levels of such a charge include that rearrangement.", "HSE06": 0.22, "HISS": 0.09, "r²SCAN": 0.05}, {"member": "2 H", "note": "At mid-gap HSE06 has the charge +1 when bare, and −1 with the passivant. Bare: In HSE06's charge +3, +2, +1 and 0 a neighbouring As has moved into the vacant site and left its own, which makes another defect. So a level between such a charge and another joins two different defects.", "HSE06": -0.49, "HISS": -0.77, "r²SCAN": -0.59}, {"member": "3 H", "note": "At mid-gap HSE06 has the charge +1 when bare, and 0 with the passivant. Bare: In HSE06's charge +3, +2, +1 and 0 a neighbouring As has moved into the vacant site and left its own, which makes another defect. So a level between such a charge and another joins two different defects.", "HSE06": -0.99, "HISS": -1.38, "r²SCAN": -0.99}], "agreement": {"margin": 0.05, "all methods": {"on_each_member's_sign": {"agree": 2, "disagree": 0, "too_close_to_tell": 1}, "on_each_pair's_order": {"agree": 3, "disagree": 0}}, "HISS against HSE06": {"on_each_member's_sign": {"agree": 3, "disagree": 0}, "on_each_pair's_order": {"agree": 3, "disagree": 0}, "mean_difference": -0.267, "mean_absolute_difference_as_percent_of_the_mean_size": 47.1, "mean_absolute_difference_in_changes_between_members_as_percent_of_their_mean_size": 21.5}, "r²SCAN against HSE06": {"on_each_member's_sign": {"agree": 2, "disagree": 0, "too_close_to_tell": 1}, "on_each_pair's_order": {"agree": 3, "disagree": 0}, "mean_difference": -0.09, "mean_absolute_difference_as_percent_of_the_mean_size": 15.9, "mean_absolute_difference_in_changes_between_members_as_percent_of_their_mean_size": 14.0}}}, {"quantity": "the level +2/+1 with the passivant, in eV over the valence edge of In₀.₅Ga₀.₅As", "methods_and_checks": ["Plane-wave PAW DFT, with waves that fade out about a cutoff of 510 eV and end at 561, the one k-point (¼, ¼, ¼) and 0.01 eV of Gaussian smearing. The meta-GGA r²SCAN and the screened hybrid HSE06 each relaxed all the atoms, at a fixed lattice. The learned potential PET-MAD proposed the forms. Each defect is in its lowest held charge, and a group such as OH is whole unless a note says otherwise. A layer's band edges are calculated apart, in the same functional on a k-mesh, and lined up by the potential at its inner atoms. They are the bulk material's, and lack a thin layer's confinement, though a monolayer's are those of the lone sheet. A crystal's have r²SCAN's shift from spin–orbit coupling, which nothing else has, and a glass's lie in the tails of its bands. Against 10 measured activation energies of H₂'s reaction with dangling bonds and of the H's loss, with zero-point terms, HSE06 was 0.35 eV off on average (16% of their size). That missed our marks, but beat predicting no change between like cases. The others' mean misses were: HISS 0.36 eV (17%), r²SCAN 0.39 eV (18%). At the Si and Ge of a channel, its barriers counted from H₂ in the gas were on average 0.33 eV too low (21%), and its energies to free an H atom 0.48 eV too high (18%). Some of the measured barriers count from H₂ dissolved in the oxide, which could move that first error by 0.1 eV (6%) either way. Those are all in Si, SiGe, SiC or SiO₂, and no other material's, passivant's or step's energy was checked. r²SCAN's anharmonic X–H stretches were on average 2.6% from 12 measured ones, some of them on free surfaces. That failed our check, as it did no better between like cases than predicting no change. Against 10 measured levels of dangling bonds at Si and SiC under SiO₂, HSE06 was 0.58 eV off on average (28% of the gap). That failed our check, as it did no better between like cases than predicting no change. On Si its +1/0 levels were on average 0.31 eV too low (28%), and its 0/−1 levels 0.13 eV too high (12%). On SiC those of a C adatom over a second-layer C, which may not be the measured centre, were 2.01 eV too high (62%). Against 46 measured levels of main-group defects in bulk crystals, placed in the middle of such stacks' channels, HSE06 gave a value for 43, and was 0.13 eV off on average (7% of the gap). That missed our marks, but beat predicting no change between like cases. Against 24 measured levels of transition metals placed likewise, HSE06 was 0.18 eV off on average (13% of the gap). That passed our check. Against 9 measured levels in insulators, which are less surely assigned, HSE06 gave a value for 7, and was 0.54 eV off on average (8% of the insulator's calculated gap), mostly too low. That missed our marks, but beat predicting no change between like cases. Against 36 measured valence offsets at insulators, HSE06 was 0.73 eV off on average (36% of their size), mostly too low. That missed our marks, but beat predicting no change between like cases. HSE06's isotropic hyperfine couplings were a median of 22% from 9 measured ones. That missed our marks, but beat predicting no change between like cases. For Al₂O₃ on As-terminated In₀.₅Ga₀.₅As(001), the HSE06 barrier for holes from In₀.₅Ga₀.₅As into amorphous Al₂O₃, as a mean over its interfaces, is 1.17 eV (44%) over one laboratory's measurement. For Al₂O₃ on As-terminated In₀.₅Ga₀.₅As(001), the HSE06 barrier for electrons from the valence edge of In₀.₅Ga₀.₅As into amorphous Al₂O₃, as a mean over its interfaces, is 1.76 eV (52%) under the median of 2 laboratories' measurements. On Al₂O₃ on As-terminated In₀.₅Ga₀.₅As(001): Its faces' As was allowed to bond to the film's metal but not to O, which sets a large dipole. Seven As atoms there are threefold. In HSE06 the film's bands, and probably its defects' levels with them, lie 1.7 eV lower against the channel than on a cation-terminated (001) face, and the barrier for electrons is 1.1 eV in place of 2.8. Measured barriers are nearer the latter."], "members": [{"member": "H", "note": "In HSE06 these two charges are never the lowest together. Bare: In HSE06's charge +3, +2, +1 and 0 a neighbouring As has moved into the vacant site and left its own, which makes another defect. So a level between such a charge and another joins two different defects. With the passivant: In HSE06 these atoms have left their sites in the clean stack, by up to 1.8 Å: in charge +2, +1 and 0, As84. The energies and levels of such a charge include that rearrangement.", "HSE06": 0.19, "HISS": 0.37, "TASK": -0.02, "r²SCAN": -0.08}, {"member": "3 H", "note": "In HSE06 these two charges are never the lowest together. Bare: In HSE06's charge +3, +2, +1 and 0 a neighbouring As has moved into the vacant site and left its own, which makes another defect. So a level between such a charge and another joins two different defects.", "HSE06": 0.11, "HISS": 0.27, "TASK": -0.19, "r²SCAN": -0.23}], "agreement": {"margin": 0.05, "HISS against HSE06": {"on_each_member's_sign": {"agree": 2, "disagree": 0}, "on_each_pair's_order": {"agree": 1, "disagree": 0}, "mean_difference": 0.17, "mean_absolute_difference_as_percent_of_the_mean_size": 113.3, "mean_absolute_difference_in_changes_between_members_as_percent_of_their_mean_size": 25.0}, "TASK against HSE06": {"on_each_member's_sign": {"agree": 0, "disagree": 1, "too_close_to_tell": 1}, "on_each_pair's_order": {"agree": 1, "disagree": 0}, "mean_difference": -0.255, "mean_absolute_difference_as_percent_of_the_mean_size": 170.0, "mean_absolute_difference_in_changes_between_members_as_percent_of_their_mean_size": 112.5}, "r²SCAN against HSE06": {"on_each_member's_sign": {"agree": 0, "disagree": 2}, "on_each_pair's_order": {"agree": 1, "disagree": 0}, "mean_difference": -0.305, "mean_absolute_difference_as_percent_of_the_mean_size": 203.3, "mean_absolute_difference_in_changes_between_members_as_percent_of_their_mean_size": 87.5}}}, {"quantity": "the level +2/0 with the passivant, in eV over the valence edge of In₀.₅Ga₀.₅As", "methods_and_checks": ["Plane-wave PAW DFT, with waves that fade out about a cutoff of 510 eV and end at 561, the one k-point (¼, ¼, ¼) and 0.01 eV of Gaussian smearing. The meta-GGA r²SCAN and the screened hybrid HSE06 each relaxed all the atoms, at a fixed lattice. The learned potential PET-MAD proposed the forms. Each defect is in its lowest held charge, and a group such as OH is whole unless a note says otherwise. A layer's band edges are calculated apart, in the same functional on a k-mesh, and lined up by the potential at its inner atoms. They are the bulk material's, and lack a thin layer's confinement, though a monolayer's are those of the lone sheet. A crystal's have r²SCAN's shift from spin–orbit coupling, which nothing else has, and a glass's lie in the tails of its bands. Against 10 measured activation energies of H₂'s reaction with dangling bonds and of the H's loss, with zero-point terms, HSE06 was 0.35 eV off on average (16% of their size). That missed our marks, but beat predicting no change between like cases. The others' mean misses were: HISS 0.36 eV (17%), r²SCAN 0.39 eV (18%). At the Si and Ge of a channel, its barriers counted from H₂ in the gas were on average 0.33 eV too low (21%), and its energies to free an H atom 0.48 eV too high (18%). Some of the measured barriers count from H₂ dissolved in the oxide, which could move that first error by 0.1 eV (6%) either way. Those are all in Si, SiGe, SiC or SiO₂, and no other material's, passivant's or step's energy was checked. r²SCAN's anharmonic X–H stretches were on average 2.6% from 12 measured ones, some of them on free surfaces. That failed our check, as it did no better between like cases than predicting no change. Against 10 measured levels of dangling bonds at Si and SiC under SiO₂, HSE06 was 0.58 eV off on average (28% of the gap). That failed our check, as it did no better between like cases than predicting no change. On Si its +1/0 levels were on average 0.31 eV too low (28%), and its 0/−1 levels 0.13 eV too high (12%). On SiC those of a C adatom over a second-layer C, which may not be the measured centre, were 2.01 eV too high (62%). Against 46 measured levels of main-group defects in bulk crystals, placed in the middle of such stacks' channels, HSE06 gave a value for 43, and was 0.13 eV off on average (7% of the gap). That missed our marks, but beat predicting no change between like cases. Against 24 measured levels of transition metals placed likewise, HSE06 was 0.18 eV off on average (13% of the gap). That passed our check. Against 9 measured levels in insulators, which are less surely assigned, HSE06 gave a value for 7, and was 0.54 eV off on average (8% of the insulator's calculated gap), mostly too low. That missed our marks, but beat predicting no change between like cases. Against 36 measured valence offsets at insulators, HSE06 was 0.73 eV off on average (36% of their size), mostly too low. That missed our marks, but beat predicting no change between like cases. HSE06's isotropic hyperfine couplings were a median of 22% from 9 measured ones. That missed our marks, but beat predicting no change between like cases. For Al₂O₃ on As-terminated In₀.₅Ga₀.₅As(001), the HSE06 barrier for holes from In₀.₅Ga₀.₅As into amorphous Al₂O₃, as a mean over its interfaces, is 1.17 eV (44%) over one laboratory's measurement. For Al₂O₃ on As-terminated In₀.₅Ga₀.₅As(001), the HSE06 barrier for electrons from the valence edge of In₀.₅Ga₀.₅As into amorphous Al₂O₃, as a mean over its interfaces, is 1.76 eV (52%) under the median of 2 laboratories' measurements. On Al₂O₃ on As-terminated In₀.₅Ga₀.₅As(001): Its faces' As was allowed to bond to the film's metal but not to O, which sets a large dipole. Seven As atoms there are threefold. In HSE06 the film's bands, and probably its defects' levels with them, lie 1.7 eV lower against the channel than on a cation-terminated (001) face, and the barrier for electrons is 1.1 eV in place of 2.8. Measured barriers are nearer the latter."], "members": [{"member": "H", "note": "Bare: In HSE06's charge +3, +2, +1 and 0 a neighbouring As has moved into the vacant site and left its own, which makes another defect. So a level between such a charge and another joins two different defects. With the passivant: In HSE06 these atoms have left their sites in the clean stack, by up to 1.8 Å: in charge +2, +1 and 0, As84. The energies and levels of such a charge include that rearrangement.", "HSE06": 0.16, "HISS": 0.31, "TASK": -0.01, "r²SCAN": -0.06}, {"member": "3 H", "note": "Bare: In HSE06's charge +3, +2, +1 and 0 a neighbouring As has moved into the vacant site and left its own, which makes another defect. So a level between such a charge and another joins two different defects.", "HSE06": -0.24, "HISS": -0.1, "TASK": -0.44, "r²SCAN": -0.45}], "agreement": {"margin": 0.05, "HISS against HSE06": {"on_each_member's_sign": {"agree": 2, "disagree": 0}, "on_each_pair's_order": {"agree": 1, "disagree": 0}, "mean_difference": 0.145, "mean_absolute_difference_as_percent_of_the_mean_size": 72.5, "mean_absolute_difference_in_changes_between_members_as_percent_of_their_mean_size": 2.5}, "TASK against HSE06": {"on_each_member's_sign": {"agree": 1, "disagree": 0, "too_close_to_tell": 1}, "on_each_pair's_order": {"agree": 1, "disagree": 0}, "mean_difference": -0.185, "mean_absolute_difference_as_percent_of_the_mean_size": 92.5, "mean_absolute_difference_in_changes_between_members_as_percent_of_their_mean_size": 7.5}, "r²SCAN against HSE06": {"on_each_member's_sign": {"agree": 1, "disagree": 1}, "on_each_pair's_order": {"agree": 1, "disagree": 0}, "mean_difference": -0.215, "mean_absolute_difference_as_percent_of_the_mean_size": 107.5, "mean_absolute_difference_in_changes_between_members_as_percent_of_their_mean_size": 2.5}}}, {"quantity": "the level +1/0 with the passivant, in eV over the valence edge of In₀.₅Ga₀.₅As", "methods_and_checks": ["Plane-wave PAW DFT, with waves that fade out about a cutoff of 510 eV and end at 561, the one k-point (¼, ¼, ¼) and 0.01 eV of Gaussian smearing. The meta-GGA r²SCAN and the screened hybrid HSE06 each relaxed all the atoms, at a fixed lattice. The learned potential PET-MAD proposed the forms. Each defect is in its lowest held charge, and a group such as OH is whole unless a note says otherwise. A layer's band edges are calculated apart, in the same functional on a k-mesh, and lined up by the potential at its inner atoms. They are the bulk material's, and lack a thin layer's confinement, though a monolayer's are those of the lone sheet. A crystal's have r²SCAN's shift from spin–orbit coupling, which nothing else has, and a glass's lie in the tails of its bands. Against 10 measured activation energies of H₂'s reaction with dangling bonds and of the H's loss, with zero-point terms, HSE06 was 0.35 eV off on average (16% of their size). That missed our marks, but beat predicting no change between like cases. The others' mean misses were: HISS 0.36 eV (17%), r²SCAN 0.39 eV (18%). At the Si and Ge of a channel, its barriers counted from H₂ in the gas were on average 0.33 eV too low (21%), and its energies to free an H atom 0.48 eV too high (18%). Some of the measured barriers count from H₂ dissolved in the oxide, which could move that first error by 0.1 eV (6%) either way. Those are all in Si, SiGe, SiC or SiO₂, and no other material's, passivant's or step's energy was checked. r²SCAN's anharmonic X–H stretches were on average 2.6% from 12 measured ones, some of them on free surfaces. That failed our check, as it did no better between like cases than predicting no change. Against 10 measured levels of dangling bonds at Si and SiC under SiO₂, HSE06 was 0.58 eV off on average (28% of the gap). That failed our check, as it did no better between like cases than predicting no change. On Si its +1/0 levels were on average 0.31 eV too low (28%), and its 0/−1 levels 0.13 eV too high (12%). On SiC those of a C adatom over a second-layer C, which may not be the measured centre, were 2.01 eV too high (62%). Against 46 measured levels of main-group defects in bulk crystals, placed in the middle of such stacks' channels, HSE06 gave a value for 43, and was 0.13 eV off on average (7% of the gap). That missed our marks, but beat predicting no change between like cases. Against 24 measured levels of transition metals placed likewise, HSE06 was 0.18 eV off on average (13% of the gap). That passed our check. Against 9 measured levels in insulators, which are less surely assigned, HSE06 gave a value for 7, and was 0.54 eV off on average (8% of the insulator's calculated gap), mostly too low. That missed our marks, but beat predicting no change between like cases. Against 36 measured valence offsets at insulators, HSE06 was 0.73 eV off on average (36% of their size), mostly too low. That missed our marks, but beat predicting no change between like cases. HSE06's isotropic hyperfine couplings were a median of 22% from 9 measured ones. That missed our marks, but beat predicting no change between like cases. For Al₂O₃ on As-terminated In₀.₅Ga₀.₅As(001), the HSE06 barrier for holes from In₀.₅Ga₀.₅As into amorphous Al₂O₃, as a mean over its interfaces, is 1.17 eV (44%) over one laboratory's measurement. For Al₂O₃ on As-terminated In₀.₅Ga₀.₅As(001), the HSE06 barrier for electrons from the valence edge of In₀.₅Ga₀.₅As into amorphous Al₂O₃, as a mean over its interfaces, is 1.76 eV (52%) under the median of 2 laboratories' measurements. On Al₂O₃ on As-terminated In₀.₅Ga₀.₅As(001): Its faces' As was allowed to bond to the film's metal but not to O, which sets a large dipole. Seven As atoms there are threefold. In HSE06 the film's bands, and probably its defects' levels with them, lie 1.7 eV lower against the channel than on a cation-terminated (001) face, and the barrier for electrons is 1.1 eV in place of 2.8. Measured barriers are nearer the latter."], "members": [{"member": "H", "note": "In HSE06 these two charges are never the lowest together. Bare: In HSE06's charge +3, +2, +1 and 0 a neighbouring As has moved into the vacant site and left its own, which makes another defect. So a level between such a charge and another joins two different defects. With the passivant: In HSE06 these atoms have left their sites in the clean stack, by up to 1.8 Å: in charge +2, +1 and 0, As84. The energies and levels of such a charge include that rearrangement.", "HSE06": 0.13, "HISS": 0.26, "TASK": 0.0, "r²SCAN": -0.04}, {"member": "2 H", "note": "In HSE06 these two charges are never the lowest together. Bare: In HSE06's charge +3, +2, +1 and 0 a neighbouring As has moved into the vacant site and left its own, which makes another defect. So a level between such a charge and another joins two different defects.", "HSE06": 0.06, "HISS": 0.12, "TASK": -0.24, "r²SCAN": -0.25}, {"member": "3 H", "note": "In HSE06 these two charges are never the lowest together. Bare: In HSE06's charge +3, +2, +1 and 0 a neighbouring As has moved into the vacant site and left its own, which makes another defect. So a level between such a charge and another joins two different defects.", "HSE06": -0.58, "HISS": -0.47, "TASK": -0.69, "r²SCAN": -0.68}], "agreement": {"margin": 0.05, "HISS against HSE06": {"on_each_member's_sign": {"agree": 3, "disagree": 0}, "on_each_pair's_order": {"agree": 3, "disagree": 0}, "mean_difference": 0.1, "mean_absolute_difference_as_percent_of_the_mean_size": 39.0, "mean_absolute_difference_in_changes_between_members_as_percent_of_their_mean_size": 9.9}, "TASK against HSE06": {"on_each_member's_sign": {"agree": 1, "disagree": 1, "too_close_to_tell": 1}, "on_each_pair's_order": {"agree": 3, "disagree": 0}, "mean_difference": -0.18, "mean_absolute_difference_as_percent_of_the_mean_size": 70.1, "mean_absolute_difference_in_changes_between_members_as_percent_of_their_mean_size": 26.8}, "r²SCAN against HSE06": {"on_each_member's_sign": {"agree": 1, "disagree": 1, "too_close_to_tell": 1}, "on_each_pair's_order": {"agree": 3, "disagree": 0}, "mean_difference": -0.193, "mean_absolute_difference_as_percent_of_the_mean_size": 75.3, "mean_absolute_difference_in_changes_between_members_as_percent_of_their_mean_size": 29.6}}}, {"quantity": "the level 0/−1 with the passivant, in eV over the valence edge of In₀.₅Ga₀.₅As", "methods_and_checks": ["Plane-wave PAW DFT, with waves that fade out about a cutoff of 510 eV and end at 561, the one k-point (¼, ¼, ¼) and 0.01 eV of Gaussian smearing. The meta-GGA r²SCAN and the screened hybrid HSE06 each relaxed all the atoms, at a fixed lattice. The learned potential PET-MAD proposed the forms. Each defect is in its lowest held charge, and a group such as OH is whole unless a note says otherwise. A layer's band edges are calculated apart, in the same functional on a k-mesh, and lined up by the potential at its inner atoms. They are the bulk material's, and lack a thin layer's confinement, though a monolayer's are those of the lone sheet. A crystal's have r²SCAN's shift from spin–orbit coupling, which nothing else has, and a glass's lie in the tails of its bands. Against 10 measured activation energies of H₂'s reaction with dangling bonds and of the H's loss, with zero-point terms, HSE06 was 0.35 eV off on average (16% of their size). That missed our marks, but beat predicting no change between like cases. The others' mean misses were: HISS 0.36 eV (17%), r²SCAN 0.39 eV (18%). At the Si and Ge of a channel, its barriers counted from H₂ in the gas were on average 0.33 eV too low (21%), and its energies to free an H atom 0.48 eV too high (18%). Some of the measured barriers count from H₂ dissolved in the oxide, which could move that first error by 0.1 eV (6%) either way. Those are all in Si, SiGe, SiC or SiO₂, and no other material's, passivant's or step's energy was checked. r²SCAN's anharmonic X–H stretches were on average 2.6% from 12 measured ones, some of them on free surfaces. That failed our check, as it did no better between like cases than predicting no change. Against 10 measured levels of dangling bonds at Si and SiC under SiO₂, HSE06 was 0.58 eV off on average (28% of the gap). That failed our check, as it did no better between like cases than predicting no change. On Si its +1/0 levels were on average 0.31 eV too low (28%), and its 0/−1 levels 0.13 eV too high (12%). On SiC those of a C adatom over a second-layer C, which may not be the measured centre, were 2.01 eV too high (62%). Against 46 measured levels of main-group defects in bulk crystals, placed in the middle of such stacks' channels, HSE06 gave a value for 43, and was 0.13 eV off on average (7% of the gap). That missed our marks, but beat predicting no change between like cases. Against 24 measured levels of transition metals placed likewise, HSE06 was 0.18 eV off on average (13% of the gap). That passed our check. Against 9 measured levels in insulators, which are less surely assigned, HSE06 gave a value for 7, and was 0.54 eV off on average (8% of the insulator's calculated gap), mostly too low. That missed our marks, but beat predicting no change between like cases. Against 36 measured valence offsets at insulators, HSE06 was 0.73 eV off on average (36% of their size), mostly too low. That missed our marks, but beat predicting no change between like cases. HSE06's isotropic hyperfine couplings were a median of 22% from 9 measured ones. That missed our marks, but beat predicting no change between like cases. For Al₂O₃ on As-terminated In₀.₅Ga₀.₅As(001), the HSE06 barrier for holes from In₀.₅Ga₀.₅As into amorphous Al₂O₃, as a mean over its interfaces, is 1.17 eV (44%) over one laboratory's measurement. For Al₂O₃ on As-terminated In₀.₅Ga₀.₅As(001), the HSE06 barrier for electrons from the valence edge of In₀.₅Ga₀.₅As into amorphous Al₂O₃, as a mean over its interfaces, is 1.76 eV (52%) under the median of 2 laboratories' measurements. On Al₂O₃ on As-terminated In₀.₅Ga₀.₅As(001): Its faces' As was allowed to bond to the film's metal but not to O, which sets a large dipole. Seven As atoms there are threefold. In HSE06 the film's bands, and probably its defects' levels with them, lie 1.7 eV lower against the channel than on a cation-terminated (001) face, and the barrier for electrons is 1.1 eV in place of 2.8. Measured barriers are nearer the latter."], "members": [{"member": "H", "note": "In HSE06 these two charges are never the lowest together. Bare: In HSE06's charge +3, +2, +1 and 0 a neighbouring As has moved into the vacant site and left its own, which makes another defect. So a level between such a charge and another joins two different defects. With the passivant: In HSE06 these atoms have left their sites in the clean stack, by up to 1.8 Å: in charge +2, +1 and 0, As84. The energies and levels of such a charge include that rearrangement.", "HSE06": 0.3, "HISS": 0.41, "TASK": 0.0, "r²SCAN": -0.03}, {"member": "2 H", "note": "In HSE06 these two charges are never the lowest together. Bare: In HSE06's charge +3, +2, +1 and 0 a neighbouring As has moved into the vacant site and left its own, which makes another defect. So a level between such a charge and another joins two different defects.", "HSE06": 0.0, "HISS": 0.17, "TASK": -0.09, "r²SCAN": -0.15}], "agreement": {"margin": 0.05, "HISS against HSE06": {"on_each_member's_sign": {"agree": 1, "disagree": 0, "too_close_to_tell": 1}, "on_each_pair's_order": {"agree": 1, "disagree": 0}, "mean_difference": 0.14, "mean_absolute_difference_as_percent_of_the_mean_size": 93.3, "mean_absolute_difference_in_changes_between_members_as_percent_of_their_mean_size": 20.0}, "TASK against HSE06": {"on_each_member's_sign": {"agree": 0, "disagree": 0, "too_close_to_tell": 2}, "on_each_pair's_order": {"agree": 1, "disagree": 0}, "mean_difference": -0.195, "mean_absolute_difference_as_percent_of_the_mean_size": 130.0, "mean_absolute_difference_in_changes_between_members_as_percent_of_their_mean_size": 70.0}, "r²SCAN against HSE06": {"on_each_member's_sign": {"agree": 0, "disagree": 0, "too_close_to_tell": 2}, "on_each_pair's_order": {"agree": 1, "disagree": 0}, "mean_difference": -0.24, "mean_absolute_difference_as_percent_of_the_mean_size": 160.0, "mean_absolute_difference_in_changes_between_members_as_percent_of_their_mean_size": 60.0}}}]}